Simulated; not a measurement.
{"fragment": "CCHC", "formula": "C3H", "face": "HfSi(210)", "about": "Part of a network of reactions for the thermal atomic layer deposition of HfSi on itself. The slab was cut from the crystal at rev-vdW-DF2's lattice (a = 6.878, b = 3.778, c = 5.234 Å), and is 6.0 Å thick, with its lowest 42% of atoms held and Si outermost. In rev-vdW-DF2 it had the lowest surface energy of 39 endings of 9 low-index faces that aren't polar, each in its smallest cell, at chemical potentials midway between those of the film's equilibria with its two neighbouring solids. In rev-vdW-DF2's tests of this slab with Cl, CO and an adatom, a finer k-mesh than the energies' moved an energy of adsorption by up to 0.004 eV (0.2%), a wider cell (where the site was the same) by 0.009 eV (0.5%), and more held layers by 0.07 eV (4.1%), where the percentages are of those energies' mean size.", "method": "Plane-wave PAW DFT. rev-vdW-DF2 made the structures and vibrations, from starts that learned potentials proposed, and r²SCAN+rVV10, optB88-vdW and RPBE are single points on those structures. optB88-vdW is close kin to rev-vdW-DF2, so their agreement shows little, and RPBE has no dispersion, so it binds large fragments too weakly. A star marks what is adsorbed. Each fragment is alone in its cell on a clean face, where a film that grows is crowded and rough. Energies are electronic, with no zero-point energy unless they say so. The slab is Hf24Si24, with its lowest 20 atoms held, in a cell of 1.07 nm² by 22.5 Å, with a dipole correction. Its k-mesh is 2×2 shifted for structures and 3×3 for energies, which are extrapolated from a Gaussian smearing of 0.2 eV. Each energy had a search for lower electronic states. rev-vdW-DF2's also tested for a magnet, and the other methods have spin only where it found one. Free molecules and solids were relaxed in rev-vdW-DF2 too, in cells and meshes of their own, and each method has one cutoff for them and the slab. Atoms count as bonded within 1.22 times the sum of their covalent radii plus 0.1 Å, and hollows of different stacking aren't told apart. Wavenumbers are with the slab held still, so by the reduced mass the stretch of a bond to one of its atoms is too low, by up to about half where that atom is much the lighter.", "search": "The learned potential PET-MAD relaxed 112 starts, which were made by docking it at random sites. It then tried 64 changes to the lowest. Another learned potential relaxed 144 more starts. DFT relaxed 2 of the proposed structures.", "known_errors": ["Against 9 binding energies of H, O and small molecules on Ru, Rh and Ir, derived from measurements, the mean absolute error was 0.33 eV (29% of the mean size) in rev-vdW-DF2, 0.49 (43%) in r²SCAN+rVV10, 0.33 (29%) in optB88-vdW and 0.29 (25%) in RPBE. In rev-vdW-DF2, all of them were too strong. RPBE's error is mostly that of NH₃ and two alkanes, which it binds too weakly or not at all. In rev-vdW-DF2, 7 differences between them of over 0.2 eV (0.61 on average) were 25% off, and 100% had the right sign. So rev-vdW-DF2 missed our pass mark (0.2 eV and 25%, with differences under 50% off and 85% right in sign). Trends between faces are barely tested. No measured case had a halogen, a precursor or a large ligand, or was on Mo or a compound.", "A random 75 early fragments were searched again, about three times as hard and from another seed. In rev-vdW-DF2 that found a state over 0.1 eV lower (3% of a mean formation energy) in 6 of them, by at most 0.8 eV. The larger ones among them had had about 50 to 65 starts on PET-MAD, where later ones have 112."], "first_starts_that_became_something_else_on_PET-MAD": {"cyclo[CCCH]*": 17, "CHCC*": 2}, "formation_energy_eV": {"reaction": "3 CH4(g) → CCHC* + 5.5 H2(g)", "rev-vdW-DF2": 4.08, "r²SCAN+rVV10": 4.61, "optB88-vdW": 4.06, "RPBE": 5.09, "range": "1.03 eV, 23% of their mean size (0.55 eV without RPBE)", "signs": "agree"}, "in_rev-vdW-DF2": {"bonded": "C to 2 Hf and 1 Si (×2); C to 1 Hf", "bonds_to_the_slab_Å": {"C1–Si(s)": [1.91], "C1–Hf(s)": [2.19, 2.38], "C2–Hf(s)": [2.41], "C4–Si(s)": [2.02], "C4–Hf(s)": [2.15, 2.37]}, "own_bonds_Å": {"C1–C2": 1.44, "C2–H3": 1.1, "C2–C4": 1.42}, "bader_charge_e": -2.61, "bader_charges_e": {"C1": -1.35, "C2": -0.12, "H3": 0.04, "C4": -1.19}, "work_function_eV": {"clean": 4.4, "with_it": 4.58}, "d_band_centre_of_the_bonded_atoms_when_clean_eV": 1.4, "largest_move_of_a_slab_atom_Å": 0.26, "wavenumbers_cm-1": "265 354 368 426 454 476 678 832 1119 1157 1252 2950", "poses_and_their_eV_above_it_on_the_structures_mesh": [["C to 2 Hf and 1 Si (×2); C to 1 Hf", 0.0], ["C to 2 Hf and 1 Si (×2); C to 1 Hf", 0.09]], "structure_Å": "C1 0.00 0.00 0.91; C2 1.24 -0.50 1.44; H3 1.21 -1.17 2.31; C4 2.50 -0.37 0.78; Hf(s) 1.02 -1.28 -0.83; Hf(s) -1.85 0.10 -0.26; Si(s) 0.33 1.66 0.01; Si(s) 2.60 1.01 -0.71; Hf(s) 4.26 -1.03 -0.27"}, "run_times": ["a search for a fragment's poses with the learned potential PET-MAD (52 atoms): 210 s on 16 vCPUs (AMD EPYC).", "relaxations with a learned potential, and not DFT (52 atoms): 23 s on one shared H100.", "rev-vdW-DF2 relaxation of a slab, 3 runs (48 to 52 atoms): 51 to 69 s each on 16 vCPUs (AMD EPYC, Intel Xeon).", "rev-vdW-DF2 single point on a slab, with a search for lower electronic states, 3 runs (48 to 52 atoms): 25 to 574 s each on 16 vCPUs (Intel Xeon).", "r²SCAN+rVV10 single point on a slab, with a search for lower electronic states, 2 runs (48 to 52 atoms): 90 to 151 s each on 16 vCPUs (AMD EPYC).", "optB88-vdW single point on a slab, with a search for lower electronic states, 2 runs (48 to 52 atoms): 50 to 52 s each on 16 vCPUs (AMD EPYC).", "RPBE single point on a slab, with a search for lower electronic states, 2 runs (48 to 52 atoms): 24 to 63 s each on 16 vCPUs (AMD EPYC).", "rev-vdW-DF2 force constants of an adsorbate by finite differences in the DFT code (52 atoms): 375 s on 16 vCPUs (AMD EPYC)."]}